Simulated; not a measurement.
{"formula": "Bi2WO4(TeO3)2", "space_group": "C2/c", "property": "point defect", "of": {"defect": "Pb on Bi's site"}, "method": {"name": "HSE06 supercell at one k-point, with the atoms held where r²SCAN+rVV10 left them after a search in PBEsol, and corrected for its size", "program": "VASP 6.6.1, with our DFT code for the band gap and the permittivities, and pydefect 0.10.1 for the correction"}, "notes": ["Charges from +1 to −1 were calculated, in a supercell of 90 atoms whose images lie 10.4 Å apart. There, at one mean-value k-point, away from Γ, VASP relaxed nine defect structures with PBEsol, and then, with r²SCAN+rVV10, the best at each charge that the defect held. A relaxation stops, often at its first step in the second functional, once it is predicted to gain under 4 meV more in the first or 8 meV in the second, and that gain is counted. One that runs out of steps may have up to 50 meV left. The size correction (after Kumagai and Oba) uses a static permittivity of 17 to 32 by axis.", "Spin–orbit coupling is left out, and could move a level in the 6p shell of Pb by half an eV or more, though hardly one in its 6s shell.", "Only the nearest neighbours are listed, so longer bonds may be left out.", "In such a compound of Bi and W, HSE06's gap may be too wide as well as too narrow, and the levels' depths err with it.", "The remaining notes are on the crystal's structure and ground state.", "Without spin–orbit coupling, a wide gap in r²SCAN+rVV10 of an oxide of Bi is typically within about 10% of the measured edge of absorption.", "With spin–orbit coupling a gap in r²SCAN+rVV10 is usually too narrow, so it needn't be nearer the real one than the gap without."], "caution": "The crystal's structure or ground state is in some doubt; see the notes after the results.", "values": {"host_band_gap_eV": 3.9, "stable_charges": [1, -1], "further_charges_may_be_stable": true, "transition_levels": [{"charges": "+1/-1", "above_valence_band_eV": 0.79, "below_conduction_band_eV": 3.12}]}, "structure": {"cell": {"a": 12.478, "b": 5.584, "c": 12.224, "beta": 91.19}, "sites": [["Bi", "8f", 0.0921, 0.2443, 0.0463], ["W", "4e", 0, 0.8142, 0.25], ["Te", "8f", 0.1928, 0.2682, 0.3581], ["O", "8f", 0.0021, 0.0961, 0.8998], ["O", "8f", 0.0761, 0.3942, 0.4383], ["O", "8f", 0.1101, 0.3849, 0.7409], ["O", "8f", 0.1156, 0.1096, 0.2453], ["O", "8f", 0.2186, -0.0024, 0.4499]], "relaxed_in": "r²SCAN+rVV10", "starting_structure": "a calculated one from the Materials Project"}, "ground_state": {"method": "r²SCAN+rVV10", "program": "our DFT code", "energy_above_hull_meV_per_atom": 0, "magnetic_order": "none"}, "notes_on_the_results": {"notes": ["VASP then ran HSE06 on four of the defect's structures and on the perfect cell, with the atoms held. Those are the states that were stable in r²SCAN or might become so, and the hybrid hasn't tested any other charge. The valence-band top is the perfect cell's highest level, moved by r²SCAN's step from its k-point to the true top, and the gap of 3.9 eV is HSE06's by our DFT code. These values leave out spin–orbit coupling, which narrows the ground state's gap by 0.27 eV.", "As the Fermi level rises through the gap, the defect's charge goes from +1 to −1. (+1/−1) lies 0.79 eV above the valence-band top and 3.12 eV below the conduction-band bottom. It takes more than one electron at once, but there the charge 0 lies 0.06 eV higher, so near that a negative U isn't shown.", "Counting from the valence-band top, the study from r²SCAN+rVV10's energies, in the same gap, has (+1/−1) at 0.86 eV.", "At a charge of −1, it has 7 O at 2.42 to 2.72 Å, where Bi had 7 O at 2.25 to 2.75 Å. At a charge of +1, it has 7 O at 2.21 to 2.49 Å, where Bi had 6 O at 2.25 to 2.56 Å.", "The remaining notes are on the crystal's structure and ground state.", "The ground state's band edges weren't searched for again with spin–orbit coupling, so its gap with that may be too wide."], "on_the_method": {"known_error": "Only two deep acceptors' levels were checked, which were 0.06 and 0.13 eV deeper than measured."}}, "run_times": {"this_property": ["Our DFT code, r²SCAN single point (30 atoms, 24 k-points): 17 s on 4 vCPUs (AMD EPYC).", "Our DFT code, r²SCAN single point (30 atoms, 108 k-points): 17 s on 16 vCPUs (AMD EPYC).", "Our DFT code, r²SCAN single point with band energies, 2 runs (30 atoms, 24 k-points): 10 s (bands at 44 k-points) and 10 s (bands at 12 k-points) on 16 vCPUs (AMD EPYC).", "Our DFT code, HSE06 single point with band energies (30 atoms, 24 k-points, bands at 1 k-point): 2.9 min on 16 vCPUs (AMD EPYC).", "Our DFT code, r²SCAN single point with band energies (30 atoms, 60 k-points, bands at 4 k-points): 19 s on 16 vCPUs (Intel Xeon).", "Our DFT code, r²SCAN DFPT Γ-point phonons, permittivity and Born charges with their ground state (30 atoms, 24 k-points, further k-points of its own for the field's response): 1.8 min on 16 vCPUs (Intel Xeon).", "pydefect, finite-size charge corrections, 17 runs: 2 to 4 s each on 4 vCPUs, summing to 45 s.", "Its runs, timed or not, include those on the perfect crystal, and the semilocal search for the defect's structures."]}}